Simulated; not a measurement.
{"formula": "VCo6Al5", "space_group": "Cmmm", "property": "altermagnetism and spin splitting", "method": {"name": "r²SCAN", "program": "dft", "known_error": "Its classing of a given order agreed with a second analysis for all 137 antiferromagnets in our tests, so it is as sure as the calculated order and structure."}, "notes": ["The remaining notes are on the crystal's structure and ground state.", "r²SCAN puts the magnetic metals Cr, Fe and Co too low in energy beside many of their compounds, so one that has been made can seem unstable, most of all where that element is among its competing phases.", "r²SCAN can give a metal moments that are too large, or that the real one lacks, and can choose the wrong order."], "structure": {"cell": {"a": 4.061, "b": 12.197, "c": 5.583}, "sites": [["V", "2a", 0, 0, 0], ["Co", "4l", 0, 0.5, 0.2442], ["Co", "8n", 0, 0.1641, 0.248], ["Al", "2d", 0, 0, 0.5], ["Al", "4i", 0, 0.3317, 0], ["Al", "4j", 0, 0.3328, 0.5]], "relaxed_in": "r²SCAN", "starting_structure": "a calculated one from the Alexandria database"}, "values": {"is_altermagnet": false, "largest_spin_moment_within_a_sphere_μB": 0.87}, "ground_state": {"method": "r²SCAN", "program": "dft", "energy_above_hull_meV_per_atom": 13, "magnetic_order": "antiferromagnetic"}, "notes_on_the_results": {"notes": ["In the calculated order, spins are opposed in all of the Co1–Co1 pairs at 2.73 Å and in all of the Co2–Co2 pairs at 2.77 Å. An element's sites are numbered as they come in the structure. The real crystal's pattern can be another.", "It isn't an altermagnet, since an inversion takes one spin's atoms to the other's, which makes the two spins' bands the same at every k-point. None of the orders that were searched is one."]}}